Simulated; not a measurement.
{"formula": "MnFe2O4", "space_group": "Fd-3m", "property": "a first look at the mean thermal expansion and, from orthorhombic up, each axis's", "method": {"name": "quasi-harmonic phonons in a learned potential, starting from the crystal as relaxed in r²SCAN+U (U = 1.7 eV on Mn and 2.5 eV on Fe)", "program": "the learned potential PET-OMat", "settings": {"potential": "PET-OMat"}, "run_in": "PET-OMat", "by_quantity": ["bulk modulus: PET-OMat, Reuss's bound at 300 K, on a structure that the potential relaxed and DFT didn't", "Grüneisen parameter, linear thermal expansion: PET-OMat, quasi-harmonic to first order, on a structure that the potential relaxed and DFT didn't, at 300 K", "heat capacity: PET-OMat, quasi-harmonic to first order, at constant pressure, on a structure that the potential relaxed and DFT didn't, at 300 K", "mean linear thermal expansion: PET-OMat, quasi-harmonic to first order, on a structure that the potential relaxed and DFT didn't"], "in_general": "The potential, not DFT, relaxes the crystal, whose phonons are calculated with it pulled and pushed. Grüneisen's relation gives the expansion, at the volume of 0 K. A potential's phonons can change erratically with strain. Which axis expands most is often wrong. The potential gives the forces and stresses. Our own scripts relax the crystal and take its compliance and force constants by finite differences, phonopy interpolates those, and the scripts sum over the modes.", "caveats": ["This first-order formula was chosen here over the full quasi-harmonic one because it matched measured expansions better, and this crystal may have been among those compared.", "It is calculated as a normal spinel, with all the Mn on the tetrahedral sites. Real samples are partly inverted."]}, "structure": {"origin_choice": 2, "cell": {"a": 8.532}, "sites": [["Mn", "8a", 0.125, 0.125, 0.125], ["Fe", "16d", 0.5, 0.5, 0.5], ["O", "32e", 0.2613, 0.2613, 0.2613]], "relaxed_in": "r²SCAN+U (U = 1.7 eV on Mn and 2.5 eV on Fe)", "starting_structure": "a measured one from the Crystallography Open Database"}, "values": {"mean_linear_thermal_expansion_at_300_K_by_a_learned_potential_in_10⁻⁶/K": 6.2, "mean_linear_thermal_expansion_from_300_to_1000_K_by_a_learned_potential_in_10⁻⁶/K": 7.6, "mean_Grüneisen_parameter_at_300_K_by_a_learned_potential": 0.98, "thermal_pressure_coefficient_at_300_K_by_a_learned_potential_in_MPa/K": 2.76, "Reuss_bulk_modulus_at_300_K_by_a_learned_potential_in_GPa": "146.6 (and 151.3 at 0 K without vibrations)", "heat_capacity_at_constant_pressure_at_300_K_by_a_learned_potential_in_J/(K·mol_of_atoms)": 20.0, "thermal_expansion_along_a_at_300_K_by_a_learned_potential_in_10⁻⁶/K": 6.2, "thermal_expansion_along_b_at_300_K_by_a_learned_potential_in_10⁻⁶/K": 6.2, "thermal_expansion_along_c_at_300_K_by_a_learned_potential_in_10⁻⁶/K": 6.2}, "notes_on_the_results": {"notes": ["Thermal expansion, quasi-harmonic to first order, in the learned potential PET-OMat, which learned PBE. The potential itself relaxed the crystal, to 11.67 Å³ per atom, and every value here is for that structure, which DFT didn't relax. The phonons are on a dense mesh, with the crystal pulled and pushed a little. It leaves out electrons, spins, defects, melting and other changes of phase, and any anharmonicity beyond the modes' shift with strain. PET-OMat learned the oxides and fluorides of Fe and Mn with a Hubbard U. PET-OMat takes no spins as input, and learned mostly from parallel ones.", "At 300 K the mean linear coefficient is 6.2 × 10⁻⁶/K. The mean coefficient is 1.3 at 100 K, 4.6 at 200 K, 7.0 at 400 K, 7.4 at 500 K, 7.8 at 700 K, 8.0 at 1000 K and 8.1 at 1300 K, and averages 7.6 from 300 to 1000 K. The modes and the stiffness are kept as at 0 K, so a real crystal's coefficient usually rises further when hot.", "At 300 K the coefficient is the mean Grüneisen parameter, 0.98, times the heat capacity, 2.82 J/(K cm³), over three times the bulk modulus, 147.9 GPa by Reuss's bound, all at the volume that zero-point motion gives at 0 K. The first two multiply to the thermal pressure coefficient, by which the pressure rises at fixed volume: 2.76 MPa/K.", "The lowest third of the modes, at 163 cm⁻¹ on average and with 51% of their kinetic energy on Fe, have a Grüneisen parameter of 0.34, and add 0.9 × 10⁻⁶/K to the mean coefficient. For the middle third (323 cm⁻¹, 67% on O) those are 1.49 and 3.2, and for the highest (504 cm⁻¹, 92% on O) 1.29 and 2.1.", "Zero-point motion changes the static crystal's volume by +0.69%, and warming to 300 K by a further +0.26%. That takes the bulk modulus from the static crystal's 151.3 GPa to 146.6. The heat capacity at 300 K is 19.9 J/(K·mol of atoms) at constant volume, and 20.0 at constant pressure."]}, "run_times": {"this_calculation": ["The learned potential PET-OMat, relaxation (14 atoms): 9 s on 4 vCPUs (AMD EPYC).", "The learned potential PET-OMat, relaxation, and quasi-harmonic phonons in supercells (14-atom unit cell): 60 s on 4 vCPUs (AMD EPYC).", "Together these used 4.6 vCPU-minutes."]}}